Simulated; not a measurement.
{"formula": "Rb2SiAs2", "space_group": "Ibam", "property": "Seebeck coefficient against doping and temperature", "of": {"carriers": "electrons"}, "method": {"name": "Boltzmann equation at a constant relaxation time, on HSE06's bands with spin–orbit coupling, as our own script fitted them to its levels and r²SCAN's", "program": "The DFT code and BoltzTraP2 26.3.1", "known_error": "In our only tests with gaps over 1 eV in r²SCAN, on three oxides and TiCoSb, whose gaps reach 2.2 eV, it fell short of all 14 measured coefficients, typically by a third."}, "notes": ["BoltzTraP2 interpolated the bands from 358 k-points that symmetry leaves distinct, and misses further points near the edges by about 2 meV.", "Each mass is that of one parabolic band with as many electrons and the same conductivity or Seebeck coefficient.", "The values without an axis are for grains of all orientations side by side.", "While one sign of carrier conducts, the coefficient depends on how the relaxation time changes with energy, and not on its length. The second set of values has scattering in proportion to the density of states, which in doped crystals missed measurements by more, nearly always falling short, and sometimes had the wrong sign.", "Doping only moves the Fermi level in the static crystal's bands, which is crude at 10²¹ per cm³. Phonon drag and polarons are left out, and whether the crystal can be so doped or so heated isn't calculated.", "The remaining notes are on the crystal's structure and ground state.", "The gap in r²SCAN+rVV10 is typically 20 to 30% too narrow, by our tests."], "caution": "Some of these results are doubtful; see the notes after them.", "structure": {"cell": {"a": 7.221, "b": 13.758, "c": 6.374}, "sites": [["Rb", "8j", 0.1618, 0.3549, 0], ["Si", "4a", 0, 0, 0.25], ["As", "8j", 0.162, 0.0966, 0]], "relaxed_in": "r²SCAN+rVV10", "starting_structure": "a calculated one from the Materials Project"}, "values": {"net_doping_per_cm3": [1e+18, 1e+19, 1e+20, 1e+21], "seebeck_coefficient_microvolt_per_K": {"300 K": [-533, -337, -158, -74], "600 K": [-652, -455, -266, -118], "900 K": [-718, -520, -325, -149]}, "seebeck_coefficient_with_scattering_by_density_of_states_microvolt_per_K": {"300 K": [-469, -274, -99, -35], "600 K": [-566, -369, -179, -68], "900 K": [-638, -440, -248, -108]}, "seebeck_coefficient_by_axis_microvolt_per_K": {"a": {"300 K": [-522, -325, -145, -56], "600 K": [-624, -426, -236, -85], "900 K": [-680, -482, -287, -108]}, "b": {"300 K": [-520, -323, -136, -36], "600 K": [-610, -413, -221, -85], "900 K": [-677, -480, -286, -129]}, "c": {"300 K": [-541, -345, -168, -82], "600 K": [-669, -472, -282, -130], "900 K": [-734, -536, -340, -159]}}, "conductivity_over_relaxation_time_1e18_per_ohm_m_s": {"300 K": [0.04, 0.4, 3.9, 28], "600 K": [0.034, 0.34, 3.3, 27], "900 K": [0.029, 0.29, 2.9, 25]}, "conductivity_over_relaxation_time_by_axis_1e18_per_ohm_m_s": {"a": {"300 K": [0.037, 0.37, 3.4, 18], "600 K": [0.027, 0.27, 2.5, 16], "900 K": [0.02, 0.2, 1.9, 14]}, "b": {"300 K": [0.013, 0.13, 1.2, 4.4], "600 K": [0.0085, 0.084, 0.77, 4.2], "900 K": [0.006, 0.06, 0.57, 3.9]}, "c": {"300 K": [0.071, 0.71, 7.1, 61], "600 K": [0.066, 0.66, 6.5, 60], "900 K": [0.062, 0.62, 6.2, 58]}}, "undoped_seebeck_coefficient_microvolt_per_K": {"900 K": -168}, "undoped_seebeck_coefficient_with_scattering_by_density_of_states_microvolt_per_K": {"900 K": 77}, "undoped_seebeck_coefficient_by_axis_microvolt_per_K": {"a": {"900 K": -678}, "b": {"900 K": 219}, "c": {"900 K": -109}}, "undoped_conductivity_over_relaxation_time_1e18_per_ohm_m_s": {"900 K": 0.00021}, "undoped_conductivity_over_relaxation_time_by_axis_1e18_per_ohm_m_s": {"a": {"900 K": 0.0001}, "b": {"900 K": 6.2e-05}, "c": {"900 K": 0.00046}}, "undoped_carriers_of_each_sign_per_cm3": {"900 K": 4000000000000000.0}, "fermi_level_above_the_conduction_band_bottom_eV": {"300 K": [-0.09, -0.03, 0.04, 0.19], "600 K": [-0.26, -0.14, -0.01, 0.17], "900 K": [-0.45, -0.27, -0.08, 0.14]}, "conductivity_mass_in_electron_masses": {"300 K": [0.7, 0.7, 0.73, 1.0], "600 K": [0.83, 0.84, 0.87, 1.1], "900 K": [0.96, 0.96, 0.98, 1.1]}, "seebeck_mass_in_electron_masses": {"300 K": [1.4, 1.4, 1.4, 2.6], "600 K": [1.7, 1.7, 1.8, 2.2], "900 K": [1.9, 1.9, 1.9, 2.0]}, "highest_power_factor_over_relaxation_time_1e10_W_per_m_K2_s": {"300 K": 15, "600 K": 38, "900 K": 56}, "doping_at_that_power_factor_per_cm3": {"300 K": 9e+20, "600 K": 8e+20, "900 K": 9e+20}, "seebeck_coefficient_at_that_power_factor_microvolt_per_K": {"300 K": -78, "600 K": -130, "900 K": -160}, "with_a_coefficient_of_at_least_100_microvolt_per_K": {"highest_power_factor_over_relaxation_time_1e10_W_per_m_K2_s": {"300 K": 11}, "doping_at_that_power_factor_per_cm3": {"300 K": 3e+20}, "seebeck_coefficient_at_that_power_factor_microvolt_per_K": {"300 K": -100}}, "gap_of_these_bands_eV": 1.71}, "ground_state": {"method": "r²SCAN+rVV10", "program": "dft", "energy_above_hull_meV_per_atom": 0, "magnetic_order": "none"}, "notes_on_the_results": {"notes": ["The bands are r²SCAN's, corrected by a fit to HSE06's own levels at 36 k-points. Near the edges the fit misses a point that is left out of it by about 2 meV, on average.", "The bands have a gap of 1.71 eV, against a gap of 1.35 eV in r²SCAN with spin–orbit coupling.", "Within 0.3 eV of their bottom, the conduction bands have minima at a point near k = (0, 0.01, 0.54) (2 valleys), at a point near k = (0.25, 0, 0.44) (4 valleys, 0.14 eV higher) and at Γ (one valley, 0.20 eV higher). Here k is in the reciprocal axes of the conventional cell. Valleys with a barrier of under 15 meV between them count as one.", "The undoped values hang on the gap, and the coefficient above all on the assumption that electrons and holes have the same relaxation time. At 900 K the two sets disagree even in its sign, so the bands alone don't settle it. At 900 K they hold only for a perfect crystal, since a real one's defects can outnumber so few carriers. At 900 K the coefficient can be tens of μV/K off, since the sums count no state over 18 kT from the Fermi level. At 300 and 600 K the gap is too wide for the sums to give them.", "The highest power factor is sought among the dopings of 10¹⁷ to 10²¹ per cm³ that give the coefficient the carriers' own sign, and leave the Fermi level within 0.5 eV of the gap. At 300 K its coefficient is under 100 μV/K in size, so the carriers' own conduction of heat would leave a poor thermoelectric."]}, "run_times": {"this_property": ["r²SCAN single point, 2 runs (10 atoms): 8 s (32 k-points) and 8 s (135 k-points) on 4 vCPUs (AMD EPYC).", "r²SCAN single point with band energies, 2 runs (10 atoms, 32 k-points): 6 s (bands at 16 k-points) and 12 s (bands at 61 k-points) on 4 vCPUs (AMD EPYC).", "r²SCAN+SOC single point with band energies, 7 runs (10 atoms, 32 k-points): from 5 s (bands at 4 k-points) to 43 s (bands at 30 k-points) on 16 vCPUs, summing to 2.5 min.", "Gaussian-process model of a hybrid's correction to the bands, 3 runs: 1 s each on 4 vCPUs (Intel Xeon), summing to 3 s.", "HSE06+SOC single point with band energies, 2 runs (10 atoms, 16 k-points, light settings): 47 s (bands at 12 k-points) and 89 s (bands at 18 k-points) on 16 vCPUs (AMD EPYC).", "BoltzTraP2, band interpolation and Boltzmann transport (10 atoms, 8 bands, 358 irreducible k-points): 4 s on 4 vCPUs (Intel Xeon).", "BoltzTraP2, band interpolation and search for valleys (10 atoms, 8 bands, 358 irreducible k-points): 2 s on 4 vCPUs (Intel Xeon).", "Together these used 79 vCPU-minutes."]}}